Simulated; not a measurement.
{"formula": "Ca2ScRh4Sb3", "space_group": "P-4m2", "property": "Mössbauer parameters", "of": {"nucleus": "121Sb"}, "method": {"name": "r²SCAN", "program": "dft", "known_error": "In our tests its isomer shifts missed 16 measured ones by 0.5 mm/s on average, and its quadrupole couplings missed 83 measured ones of various elements, three of them Sb's, by 10% in the median."}, "notes": ["The parameters are for atoms at rest. Velocities are for the γ ray of 37.13 keV. The coupling is eQVzz, for the ground level's tabulated quadrupole moment Q of −543 mb (Stone, IAEA, INDC(NDS)-0833, 2021). A site's number counts its element's sites in the structure's order.", "The isomer shift is against InSb, from the density at the nucleus by a straight line that is fitted to the measured shifts of 16 sites. In our tests that line put InSb itself at +0.47 mm/s, and not at zero. How well it ranks similar crystals hasn't been tested.", "Spin–orbit coupling is left out, which can move the gradients at and beside Sb. In our tests it moved some heavy elements' by next to nothing, and Bi's in Bi₂Se₃ by over half."], "values": {"sites": {"Sb1": {"isomer_shift_mm_per_s": 2.57, "quadrupole_coupling_mm_per_s": -3.54, "Vzz_1e21_V_per_m2": 8.06, "asymmetry": 0, "Vzz_axis": "along c"}, "Sb2": {"isomer_shift_mm_per_s": 2.09, "quadrupole_coupling_mm_per_s": 4.37, "Vzz_1e21_V_per_m2": -9.97, "asymmetry": 0.54, "Vzz_axis": "along c (towards a neighbouring Rh)"}}, "mean_isomer_shift_mm_per_s": 2.25}, "structure": {"cell": {"a": 4.298, "c": 11.28}, "sites": [["Ca", "2g", 0, 0.5, 0.2585], ["Sc", "1a", 0, 0, 0], ["Rh", "1c", 0.5, 0.5, 0.5], ["Rh", "1d", 0, 0, 0.5], ["Rh", "2g", 0, 0.5, 0.8598], ["Sb", "1b", 0.5, 0.5, 0], ["Sb", "2g", 0, 0.5, 0.6327]], "relaxed_in": "r²SCAN", "starting_structure": "a calculated one from the Alexandria database"}, "ground_state": {"method": "r²SCAN", "program": "dft", "energy_above_hull_meV_per_atom": 50, "magnetic_order": "none"}, "notes_on_the_results": {"notes": ["By Löwdin's projections, Sb1's valence shell holds 1.51 s and 3.73 p electrons, of which the p orbital along the axis of Vzz holds 1.21 electrons, and the two across it 1.26 each on average; Sb2's valence shell holds 1.51 s and 3.53 p electrons, of which the p orbital along the axis of Vzz holds 1.19 electrons, and the two across it 1.17 each on average. These counts move charge from anions to cations, so they compare only between sites with like neighbours, and to about 0.03 electron. In our tests an imbalance of under 0.2 electron followed the gradient poorly. In a few test crystals an s electron was worth about −19 mm/s of shift, and a p electron +1."]}, "run_times": {"this_property": ["r²SCAN single point with electric field gradients, 2 runs (10 atoms): 23 s (1,960 k-points) and 31 s (968 k-points) on 16 vCPUs.", "r²SCAN single point (10 atoms, 384 k-points): 79 s on 4 vCPUs (Intel Xeon).", "Together these used 20 vCPU-minutes."]}}